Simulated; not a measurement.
{"formula": "C13H11N3O", "space_group": "P-1", "property": "band gap", "method": {"name": "HSE06, without phonons or spin–orbit coupling, but for the values that name the coupling", "program": "dft", "known_error": ""}, "notes": ["Coordinates of k are in the reciprocal axes of the conventional cell."], "structure": {"cell": {"a": 6.581, "b": 6.687, "c": 13.063, "alpha": 81.61, "beta": 84.72, "gamma": 66.98}, "sites": [["C", "2i", -0.0029, 0.3927, 0.3571], ["C", "2i", 0.0115, 0.1206, 0.1928], ["C", "2i", 0.0617, 0.2242, 0.009], ["C", "2i", 0.1145, 0.0203, 0.2937], ["C", "2i", 0.1124, 0.1489, 0.3699], ["C", "2i", 0.1479, 0.1251, 0.1049], ["C", "2i", 0.1725, 0.671, 1.0019], ["C", "2i", 0.2009, 0.2342, 0.9212], ["C", "2i", 0.2156, 0.7885, 0.8186], ["C", "2i", 0.2297, 0.7949, 0.311], ["C", "2i", 0.2287, 0.0393, 0.4588], ["C", "2i", 0.3354, 0.7034, 0.4035], ["C", "2i", 0.3807, 0.8005, 0.735], ["H", "2i", 0.0238, 0.4645, 0.279], ["H", "2i", 0.0554, 0.4638, 0.4124], ["H", "2i", 0.1817, 0.5569, 0.6298], ["H", "2i", 0.2371, 0.6942, 0.2517], ["H", "2i", 0.2354, 0.1337, 0.5187], ["H", "2i", 0.3257, 0.0494, 0.1123], ["H", "2i", 0.3319, 0.7909, 0.659], ["H", "2i", 0.3959, 0.959, 0.7318], ["H", "2i", 0.4231, 0.5273, 0.4198], ["H", "2i", 0.4656, 0.6049, 0.9175], ["H", "2i", 0.4573, 0.3272, 0.2486], ["O", "2i", 0.2651, 0.5658, 0.0829], ["N", "2i", 0.2956, 0.6927, 0.9128], ["N", "2i", 0.3173, 0.2435, 0.85], ["N", "2i", 0.3367, 0.8232, 0.4766]], "relaxed_in": "r²SCAN+rVV10", "starting_structure": "a measured one from the Crystallography Open Database"}, "values": {"band_gap_eV": 3.57, "gap_type": "indirect", "valence_top_at": "zone-boundary point k = (0, 0, 0.5)", "conduction_bottom_at": "zone-boundary point k = (0.5, 0, 0.5)", "least_direct_gap_eV": 3.69, "least_direct_gap_at": "zone-boundary point k = (0.5, 0, 0.5)", "band_gap_with_spin_orbit_eV": 3.57}, "ground_state": {"method": "r²SCAN+rVV10", "program": "dft", "energy_above_hull_meV_per_atom": 202, "band_gap_eV": 2.82, "magnetic_order": "none"}, "notes_on_the_results": {"notes": ["Spin–orbit coupling doesn't change the gap in r²SCAN on this structure, and so is taken not to change HSE06's."]}, "run_times": {"this_property": ["HSE06 single point with band energies (56 atoms, 24 k-points, bands at 5 k-points): 33 s on 32 vCPUs (AMD EPYC).", "r²SCAN single point, 2 runs (56 atoms): 6 s (24 k-points) and 21 s (90 k-points) on 16 vCPUs.", "r²SCAN single point with band energies, 3 runs (56 atoms, 24 k-points): from 11 s (bands at 30 k-points) to 18 s (bands at 88 k-points) on 16 vCPUs (AMD EPYC), summing to 41 s.", "r²SCAN+SOC single point with band energies (56 atoms, 24 k-points, with a search for the band edges over many further k-points): 23 s on 16 vCPUs (AMD EPYC).", "Together these used 42 vCPU-minutes.", "Of these, the runs added for a study of the band edges with spin–orbit coupling (methods run: r²SCAN, r²SCAN+SOC) used 24 vCPU-minutes.", "A calculation may also rest on runs that weren't added for it."]}}